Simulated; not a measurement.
{"formula": "WTe2", "space_group": "P6_3/mmc", "property": "point defect", "of": {"defect": "Mo on W's site"}, "method": {"name": "r²SCAN+rVV10 supercell at one k-point, searched from several starting structures in PBEsol, corrected for its size, and set against HSE06's band edges", "program": "VASP 6.6.1, with our DFT code for the band edges and the permittivity, and pydefect 0.10.1 for the correction", "known_error": "Twenty-nine levels of Ti to Cu, nearly all in tetrahedral semiconductors, were 0.2 eV from measured ones on average, but both in gaps of over 3.5 eV were 0.8 too high; formation energies were 0.5 eV off for Schottky and Frenkel pairs, nearly all in halides, and a like calculation of neutral oxygen vacancies was 0.8 eV off; those tests had no 4d or 5d guest."}, "notes": ["Charges from +2 to 0 were calculated, in a supercell of 54 atoms whose images lie 10.6 Å apart. There, at one mean-value k-point, away from Γ, VASP relaxed ten defect structures with PBEsol, and then, with r²SCAN+rVV10, the best at each charge that the defect held. A relaxation stops, often at its first step in the second functional, once it is predicted to gain under 4 meV more in the first or 8 meV in the second, and that gain is counted. One that runs out of steps may have up to 50 meV left. The size correction (after Kumagai and Oba) uses a static permittivity of 8.3 to 18.5 by axis.", "Each charge's spin was chosen at a k-point that splits degenerate levels, and in PBEsol unless another came close there, so a higher one may be the true one. Only the nearest neighbours are listed, so longer bonds may be left out.", "The remaining notes are on the crystal's structure and ground state.", "A real form can lie above another if it is made at high pressure or temperature. DFT can also misrank two forms, as r²SCAN puts rutile above anatase, and hcp Co above bcc.", "Without spin–orbit coupling, a narrow gap in r²SCAN+rVV10 of a compound of Sb, Te, Hg or Tl can be too wide as well as too narrow.", "With spin–orbit coupling a gap in r²SCAN+rVV10 is usually too narrow, so it needn't be nearer the real one than the gap without."], "caution": "Some of these results are doubtful; see the notes after them.", "values": {"host_band_gap_eV": 1.24, "stable_charges": [0], "further_charges_may_be_stable": true, "transition_levels": [], "formation_energy_with_fermi_level_at_valence_band_top_eV": {"0": 0.01}, "formation_energy_with_fermi_level_in_mid_gap_eV": 0.01, "growth_for_these_energies": {"favours_the_defect": "most", "chemical_potentials_from_elements_at_0_K_eV": {"Mo": -0.71, "W": 0.0}, "in_equilibrium_with": ["solid WMoTe₄ from Alexandria"]}}, "structure": {"cell": {"a": 3.539, "c": 14.212}, "sites": [["W", "2c", "1/3", "2/3", 0.25], ["Te", "4f", "1/3", "2/3", 0.6234]], "relaxed_in": "r²SCAN+rVV10", "starting_structure": "a calculated one from the Materials Project"}, "ground_state": {"method": "r²SCAN+rVV10", "program": "our DFT code", "energy_above_hull_meV_per_atom": 30, "magnetic_order": "none"}, "notes_on_the_results": {"notes": ["Aligned by the mean electrostatic potential, HSE06's valence-band top lies 0.16 eV below r²SCAN+rVV10's, and its conduction-band bottom 0.11 eV above r²SCAN+rVV10's, whose gap is 0.97 eV with the supercell's settings. These values leave out spin–orbit coupling, which narrows the ground state's gap by 0.19 eV. Unless it is said below, a deep level stays put while those edges move, so its depth changes by that edge's shift.", "The defect is neutral at every Fermi level, with no level in the gap.", "At a charge of 0, it has 6 Te at 2.72 Å, where W had 6 Te at 2.72 Å.", "Where Mo has a partly filled d or f shell, its levels are less sure, since r²SCAN misplaces such a shell. No run was made at a negative charge, since the search stops where PBEsol shows no level of the defect's own for more electrons, so such a state isn't ruled out.", "The remaining notes are on the crystal's structure and ground state.", "The crystal lies 30 meV per atom above another structure of this formula, one from the Materials Project in space group Pmn2_1."]}, "run_times": {"this_property": ["Our DFT code, r²SCAN single point, 2 runs (6 atoms): 4 s (98 k-points) and 4 s (363 k-points) on 4 vCPUs (AMD EPYC 9R45).", "Our DFT code, r²SCAN single point with band energies, 4 runs (6 atoms): from 4 s (98 k-points, bands at 24 k-points) to 9 s (128 k-points, bands at 4 k-points) on 4 vCPUs, summing to 25 s.", "Our DFT code, HSE06 single point with band energies (6 atoms, 128 k-points, bands at 2 k-points): 77 s on 16 vCPUs (Intel Xeon).", "Our DFT code, r²SCAN DFPT Γ-point phonons, permittivity and Born charges with their ground state (6 atoms, 243 k-points, further k-points of its own for the field's response): 71 s on 4 vCPUs (AMD EPYC 9R45).", "pydefect, finite-size charge corrections, 5 runs: 2 to 4 s each on 4 vCPUs (Intel Xeon), summing to 13 s.", "Its runs, timed or not, include those on the perfect crystal, and any on an element, but not those behind its hull of competing phases."]}}